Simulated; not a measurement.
{"formula": "Al2PuAmO6", "space_group": "I-42m", "property": "Bader charges", "method": {"name": "r²SCAN+U (U = 1 eV on Pu), with Bader's analysis of the density", "program": "our DFT code", "known_error": "In our tests on over 100 crystals, our DFT code's and VASP's mean charges of an element differed by 0.01 e in the median, and by about 0.3 e at most, in perchlorates, where our DFT code's match a calculation with all the electrons."}, "notes": ["A Bader charge is not an oxidation state: in a salt it's usually smaller, and in an alloy it also counts how the atoms share the space.", "Our own script averages the atoms' charges, and gives any maximum of the density on a bond between two like atoms of a non-metal or metalloid to those atoms.", "Electrons between the atoms, as in an electride, count as an atom's unless the density has a maximum there.", "The values leave out spin–orbit coupling.", "The remaining notes are on the crystal's structure and ground state.", "Nearly all the compounds of Am from which the hull is built are copies of like elements' compounds, so a missing competing phase is likelier than usual.", "A partly filled 5f shell has several states in r²SCAN, and a calculation can end in one that is up to 0.1 eV per atom above the lowest, with another gap and another ranking of the magnetic orders. In our tests against measurement, r²SCAN bound trivalent americium too weakly, by about 0.8 eV for each Am atom, and tetravalent by 0.4. So it can make americium divalent where it really isn't.", "The ground state's moments on plutonium and americium are the spins alone, without the orbital moments that spin–orbit coupling brings. The real moments on plutonium and americium, and their order, may be quite different, or they may vanish.", "r²SCAN+U can choose the wrong magnetic order, or give one to a crystal that really has none."], "caution": "The crystal's structure or ground state is in some doubt; see the notes after the results.", "values": {"mean_charges_e": {"Al": 2.6, "Pu": 2.14, "Am": 2.05, "O": -1.56}, "mean_basin_volumes_Å3": {"Al": 3.0, "Pu": 16.3, "Am": 16.1, "O": 11.2}}, "structure": {"cell": {"a": 5.269, "c": 7.61}, "sites": [["Al", "4d", 0, 0.5, 0.25], ["Pu", "2a", 0, 0, 0], ["Am", "2b", 0, 0, 0.5], ["O", "4c", 0, 0.5, 0], ["O", "8i", 0.2107, 0.2107, 0.2499]], "relaxed_in": "r²SCAN+U (U = 1 eV on Pu)", "starting_structure": "a guess, made by putting other elements into another crystal's structure, with its cell estimated from like compounds, by learned potentials and a fit to DFT's volumes"}, "ground_state": {"method": "r²SCAN+U", "program": "our DFT code", "energy_above_hull_meV_per_atom": 8, "magnetic_order": "ferromagnetic", "kind_of_order_is_decided_in_this_method": false}, "notes_on_the_results": {"notes": ["The remaining notes are on the crystal's structure and ground state.", "The crystal's relaxation began in space group Cm with 10 atoms in the primitive cell, and ended within 0.03 Å of the higher symmetry of space group I-42m.", "The magnetic order is undecided, since the lowest states are too close to rank with confidence.", "A distortion to a lower symmetry shifts atoms by up to 0.07 Å, which is averaged out in the structure that is given.", "r²SCAN puts the filled 5f levels of americium too high and the empty ones too low, which can close a gap, and then makes its magnetic order unreliable. Such salts are usually insulators, so the real crystal may well have a gap."]}, "run_times": {"this_property": ["Our DFT code, r²SCAN+U single point with Bader charges (40 atoms, 200 k-points, spin-polarised): 4.1 min on 16 vCPUs (Intel Xeon)."]}}